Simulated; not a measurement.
{"formula": "Ba3Sr(C2O4)4", "space_group": "P1", "property": "band gap", "method": {"name": "HSE06, without phonons or spin–orbit coupling, but for the values that name the coupling", "program": "dft", "known_error": "In our tests on crystals other than halides to which it gave 4 to 6 eV, HSE06 missed 14 measured band gaps by 0.4 eV on average, nearly always too narrow, and 28 edges of absorption by as much, either way."}, "notes": ["Whether the gap is direct is left open, since the calculated cell is nearly 2 copies of a smaller one, whose bands it folds together."], "structure": {"cell": {"a": 6.223, "b": 6.96, "c": 10.628, "alpha": 108.88, "beta": 91.35, "gamma": 107.7}, "sites": [["Ba", "1a", 0, 0, 0], ["Ba", "1a", 0.1799, 0.4927, 0.6781], ["Ba", "1a", 0.6821, 0.5054, 0.185], ["Sr", "1a", 0.5057, 0.9982, 0.5067], ["C", "1a", 0.2072, 0.2401, 0.3437], ["C", "1a", 0.2861, 0.7612, 0.1603], ["C", "1a", 0.4074, 0.7582, 0.0325], ["C", "1a", 0.464, 0.2365, 0.8362], ["C", "1a", 0.7194, 0.2521, 0.8383], ["C", "1a", 0.7753, 0.7434, 0.6468], ["C", "1a", 0.9134, 0.768, 0.5286], ["C", "1a", 0.9523, 0.2337, 0.3415], ["O", "1a", 0.088, 0.7693, 0.1547], ["O", "1a", 0.107, 0.748, 0.5318], ["O", "1a", 0.2957, 0.2453, 0.2396], ["O", "1a", 0.3029, 0.7788, 0.9377], ["O", "1a", 0.3027, 0.2411, 0.4494], ["O", "1a", 0.359, 0.2018, 0.7244], ["O", "1a", 0.3836, 0.2604, 0.9451], ["O", "1a", 0.3972, 0.7544, 0.2581], ["O", "1a", 0.5788, 0.7562, 0.6386], ["O", "1a", 0.5993, 0.7351, 0.0334], ["O", "1a", 0.7966, 0.224, 0.7282], ["O", "1a", 0.8148, 0.8035, 0.4383], ["O", "1a", 0.8282, 0.2907, 0.9496], ["O", "1a", 0.8533, 0.2123, 0.231], ["O", "1a", 0.8673, 0.2525, 0.4488], ["O", "1a", 0.8698, 0.7125, 0.7407]], "relaxed_in": "r²SCAN", "starting_structure": "a calculated one from the Alexandria database"}, "values": {"band_gap_eV": 5.02, "gap_type": null, "least_direct_gap_eV": null, "band_gap_with_spin_orbit_eV": 5.02}, "ground_state": {"method": "r²SCAN", "program": "dft", "energy_above_hull_meV_per_atom": 85, "band_gap_eV": 3.73, "magnetic_order": "none"}, "notes_on_the_results": {"notes": ["Spin–orbit coupling doesn't change the gap in r²SCAN on this structure, and so is taken not to change HSE06's."]}, "run_times": {"this_property": ["HSE06 single point with band energies (28 atoms, 18 k-points, bands at 9 k-points): 44 s on 16 vCPUs (AMD EPYC).", "r²SCAN+SOC single point with band energies (28 atoms, 24 k-points, with a search for the band edges over many further k-points): 2.9 min on 16 vCPUs (AMD EPYC).", "Together these used 57 vCPU-minutes.", "Of these, the runs added for a study of the band edges with spin–orbit coupling (methods run: r²SCAN+SOC) used 46 vCPU-minutes.", "A calculation may also rest on runs that weren't added for it."]}}